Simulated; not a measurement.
{"formula": "Sc10Si3As3", "space_group": "P-62m", "property": "relaxed structure and formation energy", "method": {"name": "r²SCAN", "program": "dft", "known_error": "On alloys and other crystals with few anions or none in our tests, it missed measured formation enthalpies by 0.05 eV per atom and volumes by 1.5% on average. Its competing phases and elements may have used any of our builds. Put on one zero, their energies agreed within 0.13 meV per atom in nine of ten, but about one magnetic run in fifty ended in another state."}, "notes": ["A learned potential took the relaxation's first steps, and DFT finished it. No distortion of lower symmetry was looked for, except any that an order of spins or orbitals brings, so the crystal may be unstable against one.", "The hull is built from a list of measured and predicted phases of these elements, in the same method. Most of those were relaxed by a learned potential and then loosely by DFT, which in a few left the potential's cell as it was.", "In our tests the cohesive energies of 22 transition metals missed by 0.4 eV per atom on average, and a compound carries its elements' errors in proportion.", "The states at the Fermi level are averaged over about 0.1 eV.", "A label such as Sc1 counts that element's sites, in the structure's order.", "Our list of phases has no other structure of this formula, so none was compared."], "values": {"formation_energy_eV_per_atom": -1.03, "energy_above_hull_meV_per_atom": 0, "cohesive_energy_eV_per_atom": 4.96, "band_gap_eV": 0.0, "states_at_fermi_level_per_eV_per_atom": 0.63, "unenhanced_sommerfeld_coefficient_mJ_per_K2_per_mol_of_atoms": 1.48, "density_g_per_cm3": 4.04, "volume_Å3_per_atom": 19.5, "magnetic_order": "none", "dimensions_of_bonding": 3, "is_polar": false, "nearest_neighbours_Å": {"Sc–As": 2.69, "Sc–Si": 2.69}, "neighbours": {"Sc1": "3 Si (2 at 2.69 and 1 at 2.88 Å), 2 As at 3.11 Å and 10 Sc (2 at 3.35, 4 at 3.36 and 4 at 3.48 Å)", "Sc2": "3 As (2 at 2.69 and 1 at 2.88 Å), 2 Si at 3.11 Å and 10 Sc (2 at 3.35, 4 at 3.38 and 4 at 3.48 Å)", "Sc3": "3 Si at 2.83 Å, 3 As at 2.85 Å and 8 Sc (2 at 2.85 to 2.93 and 6 at 3.36 to 3.38 Å)", "Si": "9 Sc at 2.69 to 3.11 Å", "As": "9 Sc at 2.69 to 3.11 Å"}, "lowest_mixture_of_other_formulas": [{"formula": "Sc5As3", "space_group": "Pnma", "share_of_atoms": 0.5, "formation_energy_eV_per_atom": -1.244, "structure_is_from": "the Materials Project"}, {"formula": "Sc5Si3", "space_group": "P6_3/mcm", "share_of_atoms": 0.5, "formation_energy_eV_per_atom": -0.81, "structure_is_from": "the Materials Project"}], "energy_above_that_mixture_meV_per_atom": -4}, "structure": {"cell": {"a": 7.894, "c": 5.781}, "sites": [["Sc", "3f", 0.2452, 0, 0], ["Sc", "3g", 0.7549, 0, 0.5], ["Sc", "4h", "1/3", "2/3", 0.2463], ["Si", "3f", 0.6107, 0, 0], ["As", "3g", 0.3895, 0, 0.5]], "relaxed_in": "r²SCAN", "before_relaxation": {"source": "a calculated one from the Alexandria database", "space_group": "P-62m", "cell": {"a": 7.906, "c": 5.775}, "sites": [["Sc", "3f", 0.2442, 0, 0], ["Sc", "3g", 0.7558, 0, 0.5], ["Sc", "4h", "1/3", "2/3", 0.2464], ["Si", "3f", 0.6091, 0, 0], ["As", "3g", 0.391, 0, 0.5]]}}, "notes_on_the_results": {"notes": ["Through its 2 As, Sc1 shares corners with 16 Sc (Sc–As–Sc 68 to 137°). Through its 3 As, Sc2 shares edges with 4 Sc, and corners with 16 Sc (Sc–As–Sc 73 to 142°). Through its 3 As, Sc3 shares a face with 1 Sc, edges with 3 Sc, and corners with 15 Sc (Sc–As–Sc 68 to 144°). That count leaves out Si.", "The formation energy is relative to hcp Sc (ferromagnetic in r²SCAN, unlike the real metal; the moments lower that metal by about 40 meV per Sc atom), diamond Si and black As (not its usual form).", "The relaxed crystal is itself among the listed phases, one from Alexandria.", "No lower state came from starting with parallel or opposed spins."]}, "run_times": {"relaxation_and_ground_state": ["The learned potential PET-MAD, first guess at the structure, which DFT may not use (16 atoms): 11 s on 4 vCPUs (AMD EPYC).", "r²SCAN single point, 8 runs (16 atoms): from 14 s (175 k-points, light settings) to 54 s (36 k-points, spin-polarised) on 4 vCPUs (AMD EPYC), summing to 5.6 min.", "r²SCAN single point, 4 runs (16 atoms): from 14 s (441 k-points) to 33 s (175 k-points, spin-polarised, light settings) on 16 vCPUs (AMD EPYC), summing to 87 s.", "r²SCAN relaxation (16 atoms, 175 k-points, 6 steps): 16 s on 16 vCPUs (AMD EPYC).", "r²SCAN single point with band energies (16 atoms, 175 k-points, bands at 96 k-points): 22 s on 16 vCPUs (AMD EPYC).", "Together these used 57 vCPU-minutes."]}}